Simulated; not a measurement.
{"formula": "In7AlSb8", "space_group": "F-43m", "property": "thermal expansion", "method": {"name": "the quasi-harmonic approximation to first order (Grüneisen's relation), by finite displacements in r²SCAN+rVV10", "program": "The DFT code for the forces and stresses, with our own scripts for the phonons and their sums", "known_error": "In our test of r²SCAN on 31 insulators without moments, mostly simple and all bonded in three dimensions, the mean coefficient near 300 K was typically 9% from the measured one, and nine in ten were within 20%."}, "notes": ["The phonons are frozen waves at 3 special wavevectors, in supercells of up to 64 atoms, with the crystal pulled and pushed by up to 0.8%.", "The modes and the stiffness are kept as at 0 K, so above 300 K a real crystal's coefficient usually rises further than these do.", "The full quasi-harmonic approximation, which lets the crystal soften as it swells and here, as a simplification, takes each frequency as a straight line in the strain, tends to overshoot in insulators.", "The listed modes are at the volume of 0 K, and their Grüneisen parameters are for pressure from all sides. A single mode's is less sure than a group's, above all at a low frequency.", "Left out are defects, melting and other changes of phase, and any anharmonicity beyond the modes' shift with strain.", "A mean coefficient is over the directions, and at one temperature unless a range is named. The bulk moduli are Reuss's bound. Those at 0 and 300 K are the static lattice's at those temperatures' volumes, so they have only the softening that comes from swelling. The modes are grouped by frequency, and their Grüneisen parameters are weighted by heat capacity. Those, the thermal pressures and any compliances are at the volume of 0 K with zero-point motion, and the mean coefficient is the thermal pressure over three times the modulus there.", "Wavevectors q are in the reciprocal axes of the conventional cell.", "The values leave out spin–orbit coupling.", "The remaining notes are on the crystal's structure and ground state.", "The ground state's two gaps alone don't show whether spin–orbit coupling has inverted the bands.", "With spin–orbit coupling a gap in r²SCAN+rVV10 is usually too narrow, unless the bands are inverted, so it needn't be nearer the real one than the gap without."], "caution": "The crystal's structure or ground state is in some doubt; see the notes after the results.", "structure": {"cell": {"a": 12.947}, "sites": [["In", "4a", 0, 0, 0], ["In", "24g", 0.0008, 0.25, 0.25], ["Al", "4b", 0.5, 0.5, 0.5], ["Sb", "16e", 0.3792, 0.3792, 0.3792], ["Sb", "16e", 0.875, 0.875, 0.875]], "relaxed_in": "r²SCAN+rVV10", "starting_structure": "an ordered model of a disordered alloy, made by putting other elements into a structure from the Materials Project or the Crystallography Open Database and relaxing it with the learned potential PET-OMat"}, "values": {"mean_linear_expansion_at_300_K_1e-6_per_K": 5.2, "mean_linear_expansion_by_temperature_1e-6_per_K": {"100 K": 2.7, "200 K": 4.6, "300 K": 5.2, "400 K": 5.3, "500 K": 5.4, "700 K": 5.5, "1000 K": 5.6, "1300 K": 5.6}, "mean_linear_expansion_from_300_to_1000_K_1e-6_per_K": 5.5, "fully_quasi_harmonic_expansion_at_300_K_1e-6_per_K": 5.3, "mean_gruneisen_parameter_at_300_K": 0.62, "mean_frequency_by_third_of_the_modes_cm-1": {"lowest": 47, "middle": 137, "highest": 198}, "gruneisen_parameter_by_third_of_the_modes": {"lowest": -0.8, "middle": 1.2, "highest": 1.5}, "part_of_mean_expansion_by_third_of_the_modes_1e-6_per_K": {"lowest": -2.2, "middle": 3.4, "highest": 4.0}, "thermal_pressure_at_300_K_MPa_per_K": 0.72, "zero_point_swelling_percent_of_volume": 0.27, "volume_at_300_K_Å3_per_atom": 34.09, "density_at_300_K_g_per_cm3": 5.49, "static_bulk_modulus_GPa": 47, "bulk_modulus_at_0_K_GPa": 47, "bulk_modulus_at_300_K_GPa": 46, "heat_capacity_at_constant_pressure_at_300_K_J_per_K_mol_atoms": 24.1, "specific_heat_at_300_K_J_per_g_K": 0.213, "calculated_wavevectors": [{"at": "q = (1/2, 0, 0)", "percent_of_zone": 25.0, "modes_as_cm-1_and_gruneisen_parameter": [[27, -0.1], [27, -0.1], [37, -2.0], [37, -2.0], [37, -1.6], [37, -1.5], [43, -1.6], [43, -1.6], [44, 1.2], [45, -1.1], [47, -0.6], [47, -1.4], [47, -0.8], [47, -0.8], [57, -1.0], [57, -1.0], [59, -0.7], [115, 0.8], [119, 0.9], [119, 0.9], [119, 0.9], [126, 1.2], [138, 1.4], [139, 1.4], [149, 1.2], [149, 1.2], [160, 1.5], [162, 1.5], [165, 1.5], [165, 1.5], [172, 1.28], [173, 1.64], [173, 1.64], [174, 1.47], [174, 1.57], [174, 1.56], [174, 1.56], [179, 1.44], [179, 1.44], [179, 1.45], [181, 1.5], [181, 1.53], [182, 1.45], [182, 1.45], [188, 1.21], [280, 1.54], [280, 1.54], [290, 1.43]]}, {"at": "q = (1/2, 1/2, 0)", "percent_of_zone": 50.0, "modes_as_cm-1_and_gruneisen_parameter": [[27, -0.5], [36, -1.6], [37, -1.6], [38, 0.0], [43, -1.6], [45, -0.5], [45, -1.3], [45, -1.0], [46, -0.6], [49, -0.8], [49, -1.0], [52, -0.8], [57, -0.5], [59, -0.4], [59, -0.7], [62, 0.7], [70, 0.1], [102, 1.0], [106, 1.0], [118, 1.2], [120, 1.2], [120, 1.0], [124, 1.1], [135, 1.3], [147, 1.4], [154, 1.4], [155, 1.5], [161, 1.4], [164, 1.4], [169, 1.5], [170, 1.47], [172, 1.62], [173, 1.59], [174, 1.5], [175, 1.5], [175, 1.49], [175, 1.54], [178, 1.46], [179, 1.43], [179, 1.43], [180, 1.51], [182, 1.4], [182, 1.48], [183, 1.51], [186, 1.27], [278, 1.56], [279, 1.55], [287, 1.46]]}, {"at": "W", "percent_of_zone": 25.0, "modes_as_cm-1_and_gruneisen_parameter": [[40, -0.7], [41, -0.6], [42, -0.5], [43, -0.7], [47, -0.6], [47, -0.7], [48, -0.4], [48, -0.5], [49, -0.8], [51, -0.7], [52, -0.5], [58, -0.4], [61, -0.4], [63, -0.5], [67, -0.3], [70, -0.2], [87, 1.1], [91, 1.2], [92, 1.1], [100, 1.1], [120, 1.2], [121, 1.2], [124, 1.2], [125, 1.2], [148, 1.4], [148, 1.4], [152, 1.5], [155, 1.4], [169, 1.4], [169, 1.5], [170, 1.56], [173, 1.51], [173, 1.56], [173, 1.51], [174, 1.58], [174, 1.52], [176, 1.49], [177, 1.48], [179, 1.31], [181, 1.44], [183, 1.42], [183, 1.53], [183, 1.48], [184, 1.3], [185, 1.41], [274, 1.6], [276, 1.58], [288, 1.46]]}]}, "ground_state": {"method": "r²SCAN+rVV10", "program": "dft", "energy_above_hull_meV_per_atom": 5, "magnetic_order": "none"}, "notes_on_the_results": {"notes": ["As a check, a set that samples the zone more coarsely (2 special wavevectors, in supercells of up to 32 atoms) gives a mean coefficient of 5.1 × 10⁻⁶/K and a mean Grüneisen parameter of 0.61. Both sets were chosen by the learned potentials PET-OMAD and PET-MAD, which give 5.9 and 2.9 × 10⁻⁶/K for the mean coefficient, on structures that the potentials relaxed and DFT didn't.", "In the coarser set of wavevectors, the Grüneisen parameters of the groups of modes differ by up to 0.10, and their mean frequencies by up to 3%.", "Modes with a negative Grüneisen parameter, which stiffen as the crystal swells, take 2.3 × 10⁻⁶/K from the mean coefficient, which is 31% of what the rest adds. In the coarser set that share is 33%. They lie at 45 cm⁻¹ on average, with 51% of their kinetic energy on In.", "In DFT the crystal has no imaginary mode at the wavevectors that were calculated for these numbers, near the volume that zero-point motion gives it. It is stable throughout the zone in the learned potentials PET-OMAD, PET-MAD and PET-OMat, on structures that the potentials relaxed and DFT didn't.", "A separate calculation of its harmonic spectrum, by frozen waves, found no imaginary mode at its own wavevectors.", "The remaining notes are on the crystal's structure and ground state.", "In r²SCAN+rVV10, a gap as narrow as this crystal's is often half the real one, or less."]}, "run_times": {"this_property": ["The learned potential PET-OMAD, relaxation, and quasi-harmonic phonons in supercells (16-atom unit cell): 53 s on 4 vCPUs (Intel Xeon).", "The learned potential PET-MAD, relaxation, and quasi-harmonic phonons in supercells (16-atom unit cell): 71 s on 4 vCPUs (Intel Xeon).", "The learned potential PET-OMat, relaxation, and quasi-harmonic phonons in supercells (16-atom unit cell): 73 s on 4 vCPUs (AMD EPYC).", "r²SCAN+rVV10 single point, 12 runs (16 atoms, 5×5×5 k-mesh): 26 to 41 s each on 4 vCPUs (AMD EPYC), summing to 6.8 min.", "r²SCAN+rVV10 single point, 96 runs: from 81 s (32 atoms, 60 k-points) to 6.5 min (64 atoms, 30 k-points) on 16 vCPUs (AMD EPYC), summing to 5.1 h.", "Together these used 82 vCPU-hours."]}}